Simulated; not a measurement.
{"formula": "SrMg2In3", "space_group": "Cmcm", "property": "plasma frequency and Fermi velocity", "method": {"name": "r²SCAN", "program": "The DFT code and BoltzTraP2 26.3.1", "known_error": "In our tests on 28 metals, its plasma frequencies missed the measured ones by 13% in the median and were mostly too high, most of all in the magnets Fe and FeSn, at 1.7 and 2.6 times the measured."}, "notes": ["BoltzTraP2 interpolated the bands from 5291 irreducible k-points. The sums over the Fermi surface are at 300 K, without spin–orbit coupling. The plasma frequency is Drude's, unscreened. All electrons are taken to have one mean free path λ, which isn't calculated. Correlations that make electrons heavier are left out."], "caution": "The crystal's structure or ground state is in some doubt; see the notes after the results.", "structure": {"cell": {"a": 11.14, "b": 9.032, "c": 6.602}, "sites": [["Sr", "4c", 0, 0.1613, 0.25], ["Mg", "8e", 0.2805, 0, 0], ["In", "4c", 0, 0.5308, 0.25], ["In", "8g", 0.1413, 0.8008, 0.25]], "relaxed_in": "r²SCAN", "starting_structure": "a calculated one from the Alexandria database"}, "values": {"plasma_frequency_eV": 3.63, "rms_fermi_velocity_1e5_m_per_s": 6.48, "resistivity_times_mean_free_path_1e-16_ohm_m2": 25.2, "lowest_plasma_frequency_eV": 3.29, "highest_plasma_frequency_eV": 4.11, "resistivity_times_mean_free_path_along_best_axis_1e-16_ohm_m2": 19.7, "resistivity_times_mean_free_path_along_worst_axis_1e-16_ohm_m2": 29.6}, "ground_state": {"method": "r²SCAN", "program": "dft", "energy_above_hull_meV_per_atom": 82, "magnetic_order": "none"}, "notes_on_the_results": {"notes": ["The plasma frequency is 4.11 eV along c, 3.43 along a and 3.29 along b, with a root mean square of 3.63. On their own k-mesh, these sums have 0.33 states per eV and atom at the Fermi level.", "The resistivity times λ is 19.7 × 10⁻¹⁶ Ω m² along c, 29.0 along a and 29.6 along b, with a harmonic mean of 25.2.", "The remaining notes are on the crystal's structure and ground state.", "The crystal's relaxation moved far from the starting structure."]}, "run_times": {"this_property": ["r²SCAN single point with band energies, 13 runs (12 atoms, 144 k-points): from 13 s (bands at 48 k-points) to 2.8 min (bands at 1,936 k-points) on 16 vCPUs, summing to 12 min.", "BoltzTraP2, band interpolation and Boltzmann transport, 5 runs (12 atoms, 6 bands): from 5 s (48 irreducible k-points) to 18 s (1,936 irreducible k-points) on 4 vCPUs (Intel Xeon), summing to 38 s.", "BoltzTraP2, band interpolation and Boltzmann transport (12 atoms, 6 bands, 5,291 irreducible k-points): 85 s on 32 vCPUs (Intel Xeon).", "Together these used 4.1 vCPU-hours."]}}